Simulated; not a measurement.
{"formula": "DyAgZrS4", "space_group": "Imma", "property": "band gap", "method": {"name": "HSE06, without phonons or spin–orbit coupling", "program": "our DFT code", "known_error": "In our tests on nine compounds of Cu with an early transition metal, HSE06 was usually too wide, by 0.3 eV on average, and in two such oxides of Ag it was within 0.25."}, "notes": ["Real 4f levels can lie within the gap, and absorb light below it.", "The remaining notes are on the crystal's structure and ground state.", "Dy is calculated as trivalent, with its 4f electrons held in the core, so their moment and levels are left out. Its PAW file is pslibrary's, regenerated with an added f projector that was set by agreement with VASP."], "values": {"band_gap_eV": 1.43, "gap_type": "direct", "valence_top_at": "Γ", "conduction_bottom_at": "Γ", "least_direct_gap_eV": 1.43}, "structure": {"cell": {"a": 7.618, "b": 7.886, "c": 11.01}, "sites": [["Ag", "4e", 0, 0.25, 0.6281], ["Dy", "4a", 0, 0, 0], ["Zr", "4c", 0.25, 0.25, 0.25], ["S", "8h", 0, 0.0255, 0.2484], ["S", "8i", 0.2426, 0.25, 0.0178]], "relaxed_in": "r²SCAN", "starting_structure": "a calculated one from the Alexandria database"}, "ground_state": {"method": "r²SCAN", "program": "our DFT code", "energy_above_hull_meV_per_atom": 0, "band_gap_eV": 0.88, "magnetic_order_without_4f_moments": "none"}, "run_times": {"this_property": ["Our DFT code, HSE06 single point with band energies (14 atoms, 48 k-points, bands at 1 k-point): 3.2 min on 16 vCPUs (Intel Xeon)."]}}